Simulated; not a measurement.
{"formula": "Li2ZnSnSe4", "space_group": "Pc", "property": "point defect", "of": {"defect": "Zn on Li's site", "site": ["Li", "2a", 0.2534, 0.335, 0.755]}, "method": {"name": "r²SCAN supercell at one k-point, searched from several starting structures in PBEsol, corrected for its size, and set against HSE06's band edges", "program": "VASP 6.6.1, with our DFT code for the band edges and the permittivity, and pydefect 0.10.1 for the correction"}, "notes": ["The band edges are HSE06's, by our DFT code, 2.6 eV apart. Aligned by the mean electrostatic potential, HSE06's valence-band top lies 0.31 eV below r²SCAN's, and its conduction-band bottom 0.19 eV above r²SCAN's, whose gap is 2.07 eV with the supercell's settings. These values leave out spin–orbit coupling, which narrows the ground state's gap by 0.10 eV. Unless it is said below, a deep level stays put while those edges move, so its depth changes by that edge's shift.", "Only the nearest neighbours are listed, so longer bonds may be left out.", "The remaining notes are on the crystal's structure and ground state.", "The gap in r²SCAN is typically 20 to 30% too narrow, by our tests."], "caution": "Some of these results are doubtful; see the notes after them.", "values": {"stable_charges": null, "transition_levels": null, "formation_energy_with_fermi_level_at_valence_band_top_eV": null, "formation_energy_with_fermi_level_in_mid_gap_eV": null}, "structure": {"cell": {"a": 6.732, "b": 7.068, "c": 10.738, "beta": 128.78}, "sites": [["Li", "2a", 0, 0.1598, 0], ["Li", "2a", 0.2534, 0.335, 0.755], ["Zn", "2a", 0.7475, 0.3249, 0.2509], ["Sn", "2a", 0.4995, 0.1729, 0.5028], ["Se", "2a", 0.1166, 0.1822, 0.4982], ["Se", "2a", 0.382, 0.3277, 0.2515], ["Se", "2a", 0.6275, 0.1673, 0.0086], ["Se", "2a", 0.8689, 0.3455, 0.7507]], "relaxed_in": "r²SCAN", "starting_structure": "a measured one from the Crystallography Open Database"}, "ground_state": {"method": "r²SCAN", "program": "our DFT code", "energy_above_hull_meV_per_atom": 0, "magnetic_order": "none"}, "notes_on_the_results": {"notes": ["Charges from +1 to −3 were calculated, in a supercell of 48 atoms whose images lie 9.8 Å apart. There, at one mean-value k-point, away from Γ, VASP relaxed 24 defect structures with PBEsol, and then, with r²SCAN, the best at each charge that the defect held. A relaxation stops, often at its first step in the second functional, once it is predicted to gain under 4 meV more in the first or 8 meV in the second, and that gain is counted. One that runs out of steps may have up to 50 meV left. The size correction (after Kumagai and Oba) uses a static permittivity of 7.5 to 8.3 by axis. Of two sites it is on the one that is lowest at a charge of +1, by 0.03 eV in PBEsol. Its other charges were started only there, and on another site its levels may differ.", "The defect's levels aren't settled, since at a charge of −3 the whole cell rearranged. Started from the same rearrangement, the perfect supercell gains nothing that matters in PBEsol, so the rearrangement is the defect's own, and reaches too far for this cell.", "The study goes on without counting those runs of the defect, so none of the numbers below is settled. As the Fermi level rises through the gap, the defect's charge goes from +1 to 0, then −1. (+1/0) lies 1.88 eV above the valence-band top and 0.69 eV below the conduction-band bottom: its electron traps itself on and around one Sn (one with 4 Se neighbours). That comes from the closed shell's own orbital, counted from the band edge, which avoids the self-interaction that spreads such a carrier. This level moves with that edge, so HSE06's shift is no part of its depth. In our tests an electron that spreads this far over its neighbours came out up to 1 eV deeper than in HSE06, where that charge often wasn't stable. (0/−1) isn't settled: it comes out 2.28 eV above the valence-band top and 0.29 eV below the conduction-band bottom, but would move towards the trapped electron's level by as much as that one is too deep. The crossing (+1/−1) doesn't depend on that, and lies 2.08 eV above the valence-band top. A missing state could only deepen the donor level.", "At a charge of +1, it has 4 Se at 2.49 Å, where Li had 4 Se at 2.54 to 2.56 Å. At a charge of −1, it has 4 Se at 2.44 to 2.52 Å, where Li had 4 Se at 2.54 to 2.56 Å, and lies 0.3 Å off the site, and one Se atom has moved 1.0 Å off its site. At a charge of 0 the defect has the trapped electron. 28% of its orbital is on one Sn, with 57% in all on four Se nearby. The Sn's 4 bonds to Se, of 2.53 to 2.60 Å, lengthen by between 0.11 and 0.21 Å.", "Formation energy, not settled: 0.25 eV with the Fermi level in mid-gap (−1.03 eV at the valence-band top and 0.55 eV at the conduction-band bottom), under the conditions of growth that favour the defect most, with chemical potentials, counted from the elements at 0 K, of −1.00 eV for Zn and −1.79 eV for Li, in equilibrium with solid ZnSe from the Materials Project and solid SnSe from the Materials Project. Under the conditions that favour it least, it costs 0.48 eV more. Where the energy is below zero, the defect would form until it had moved the Fermi level.", "At a charge of 0 the defect can capture a hole from the valence-band top, which frees 1.88 eV. Its luminescence isn't settled, since its levels aren't, so these numbers are only for information. The atoms then move, by 3.9 amu^½ Å in mass-weighted distance, and give 0.57 eV to phonons, so the emission peaks at 1.31 eV. Of that relaxation, 0.10 eV is the correction for the cell's size, mostly for the ions' polarisation beyond it. The motion and its forces are only those within the cell. By the forces that set off that motion, the phonons' mean energy is 22 meV, and so the Huang–Rhys factor is 26. That makes the band 0.26 eV wide at half its height in the cold, and 0.42 eV at 300 K. The two states' parabolas cross 0.76 eV up, which is the classical barrier to capture without light. Any error in HSE06's gap passes into these energies.", "At a charge of −3 at least one starting structure didn't settle, or rearranged the whole cell, and is left out.", "These further numbers aren't settled. Another state at a charge of −3 isn't counted, since the whole cell rearranged. If it is counted, then by r²SCAN's own states, at +1, 0, −1, −2 and −3, without the trapped one, the uncounted state at a charge of −3 misses being stable by 0.02 eV."], "on_the_method": {"known_error": "This sort of defect wasn't checked systematically, but donors' levels deeper than 0.1 eV were 0.4 eV from measured ones on average, and anion vacancies' 0.6 eV; formation energies were 0.5 eV off for Schottky and Frenkel pairs, nearly all in halides, and a like calculation of neutral oxygen vacancies was 0.8 eV off."}}, "run_times": {"this_property": ["Our DFT code, r²SCAN single point (16 atoms, 36 k-points): 26 s on 4 vCPUs (Intel Xeon).", "Our DFT code, HSE06 single point with band energies (16 atoms, 36 k-points, bands at 3 k-points): 4.6 min on 16 vCPUs (Intel Xeon).", "Our DFT code, r²SCAN single point with band energies (16 atoms, 54 k-points, bands at 4 k-points): 28 s on 4 vCPUs (Intel Xeon).", "Our DFT code, r²SCAN DFPT Γ-point phonons, permittivity and Born charges with their ground state (16 atoms, 36 k-points, further k-points of its own for the field's response): 2.0 min on 16 vCPUs (AMD EPYC).", "pydefect, finite-size charge corrections, 34 runs: 2 to 3 s each on 4 vCPUs, summing to 80 s.", "Its runs, timed or not, include those on the perfect crystal, and any on an element, but not those behind its hull of competing phases."]}}